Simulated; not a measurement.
{"formula": "CaInF5", "space_group": "C2/c", "property": "lattice thermal conductivity", "of": {"temperature_K": 600}, "method": {"name": "the phonons' Boltzmann equation with three-phonon, four-phonon and isotope scattering, and wave-like tunnelling between branches, on forces from r²SCAN", "program": "The DFT code, phono3py 4.13 and FourPhonon 1.3, with our own scripts for the force constants", "known_error": "In our tests near 300 K, some in PBEsol, crystals that were too anharmonic for this method or had imaginary modes came out at 0.3 to 4 times the measured value."}, "notes": ["The crystal is taken as perfectly ordered, and any mixing of its elements on one kind of site, as in a solid solution, would usually lower the conductivity, and greatly if their masses differ widely.", "An element's sites are numbered in the order in which the structure lists them.", "Wavevectors q are in the reciprocal axes of the conventional cell.", "The remaining notes are on the crystal's structure and ground state.", "The gap of a halide in r²SCAN is typically 25 to 35% too narrow, by our tests."], "caution": "Some of these results are doubtful; see the notes after them.", "values": {"conductivity_W_per_m_K": null}, "structure": {"cell": {"a": 9.325, "b": 6.735, "c": 7.945, "beta": 115.2}, "sites": [["Ca", "4e", 0, 0.4613, 0.25], ["In", "4a", 0, 0, 0], ["F", "4e", 0, 0.1044, 0.25], ["F", "8f", 0.0122, 0.3052, 0.9661], ["F", "8f", 0.2397, 0.025, 0.6255]], "relaxed_in": "r²SCAN", "starting_structure": "a calculated one, made by putting other elements into a structure from the Materials Project or the Crystallography Open Database and relaxing it with the learned potential PET-OMat"}, "ground_state": {"method": "r²SCAN", "program": "dft", "energy_above_hull_meV_per_atom": 32, "magnetic_order": "none"}, "notes_on_the_results": {"notes": ["The conductivity isn't settled, since in displacements as large as thermal motion's at 600 K the cubic forces are 30.4% of the harmonic ones, and we trust force constants of the lattice at rest only up to 30%. The fitted force constants give no imaginary phonon.", "Its phonons' widths are on average 26.2% of their frequencies, counting none as over 100%, where we trust this perturbation theory only up to 8%. Without four-phonon scattering, whose calculated rates are unsure once they are so high, the mean width would be 11.9%. The solution itself came to 0.99 W/(m K), as a mean over directions. That and the figures below may be far off, and count as no values. In our tests, crystals that were too anharmonic mostly came out at 0.4 to 0.9 times their measured conductivities, but CuI at 4 times. The force constants were fitted to the forces in 100 randomly displaced supercells, with Born charges found by perturbation theory with r²SCAN.", "By direction, the solution came to 1.20 W/(m K) along a, 0.84 along b and 0.88 along c, and its principal values are 0.84, 0.88 and 1.26. The lowest lies along b.", "The heat capacity is 2.47 MJ/(m³ K). In displacements as large as classical thermal motion's, the cubic forces are 30% of the harmonic ones. The strongest bonds set that figure, which says little of a loosely held atom. Over all the modes, most of which carry little heat, the phonons' widths are on average 26.2% of their frequencies, and would be 11.9% without four-phonon scattering. Four-phonon collisions make 46% of the scattering of those that carry the heat.", "Half of the heat is carried by phonons below 62 cm⁻¹, and nine tenths below 321, in a spectrum that reaches 622 and whose widest gap runs from 352 to 385. Half is carried by free paths of over 0.77 nm, in modes that hold 2.2% of the heat capacity. Half is carried by phonons that are faster than 2.6 km/s, and half by those that live longer than 0.28 ps. These medians follow whichever modes still carry the heat, so more scattering can raise them.", "By frequency, in steps of 50 cm⁻¹ from zero, the shares of the heat are 41, 24, 6, 6, 5, 6, 4, 0, 2 and 3%, with 3% above 500. By branch, counted from the lowest at each wavevector, the first 6 carry 23, 19, 9, 3, 3 and 3%, and the other 36 together 39%.", "These are the 8 modes with the largest shares of the heat on this mesh of 630 wavevectors, each with its number of equivalent wavevectors, its frequency, speed and lifetime, and their joint share: branch 1 at q = (0, 1/9, 1/7), ×4, 25 cm⁻¹, 6.2 km/s, 2.7 ps, 4.7%; branch 2 at q = (0, 0, 1/7), ×2, 24 cm⁻¹, 6.9 km/s, 3.0 ps, 4.1%; branch 1 at q = (1/5, 1/9, −2/7), ×4, 28 cm⁻¹, 5.2 km/s, 2.2 ps, 2.4%; branch 1 at q = (0, 2/9, 1/7), ×4, 29 cm⁻¹, 5.6 km/s, 1.8 ps, 2.1%; branch 2 at q = (1/5, 0, −1/7), ×2, 36 cm⁻¹, 4.9 km/s, 2.8 ps, 2.1%; branch 2 at q = (1/5, 1/9, −1/7), ×4, 41 cm⁻¹, 5.8 km/s, 1.0 ps, 1.7%; branch 1 at q = (1/5, 1/9, −1/7), ×4, 27 cm⁻¹, 2.9 km/s, 3.6 ps, 1.6%; branch 2 at q = (1/5, 0, 0), ×2, 12 cm⁻¹, 1.5 km/s, 21 ps, 1.5%. The modes nearest Γ also stand for the longer waves that the mesh misses, so their shares, and those of the lowest frequencies, depend on the mesh. The four-phonon rates are sampled at random, so the lifetime and share of a mode that is scattered mostly that way can be far off.", "It would be 54% higher without four-phonon scattering, the same with one isotope of each element, and the same by relaxation times, which treat every collision as resisting the flow. Tunnelling between modes gives 62% of it, or 0.61 W/(m K), which is left out of the shares of the heat above. Our own correction for the longest sound waves, which phono3py's mesh samples poorly, gives 4% of the conductivity. In grains of 100 nm, whose walls scatter every phonon, it is 0.97 W/(m K), or 98% as much. That includes 0.61 W/(m K) of tunnelling, which was calculated again with the walls' scattering added to the modes' widths. Of the heat in those grains, tunnelling aside, half is carried below 66 cm⁻¹ and nine tenths below 325, and the lowest three branches carry 50%. With tunnelling, the conductivity within such a grain is 1.16 W/(m K) along a, 0.83 along b and 0.87 along c. Tunnelling isn't calculated again for the mean values without four-phonon scattering and with one isotope of each element, but is held at 0.61 W/(m K).", "By the fitted force constants, the lowest optical mode at Γ is 45 cm⁻¹, with 100% of its kinetic energy on F (56% on F3 and 40% on F2); and the lowest mode of the waves that double the cell, at q = (1/2, 1/2, 0), is 23 cm⁻¹, with 100% of its kinetic energy on F (56% on F3 and 28% on F1). Under 40 cm⁻¹ the fit can be off by tens of cm⁻¹, and can hide a weak instability. A mode can be low because its atoms are heavy, so these shares needn't show which atom is held most loosely.", "At 600 K its phonons are strongly damped. Heat then also shifts their frequencies, which is left out, and can change the value by a third or more.", "A separate calculation of its harmonic spectrum, by frozen waves, found no imaginary mode at its own wavevectors."]}, "run_times": {"this_property": ["Drawing of randomly displaced supercells: 2 s on 4 vCPUs (AMD EPYC).", "r²SCAN single point, 22 runs: from 11 s (42 atoms, 4 k-points) to 20 s (42 atoms, 9 k-points) on 4 vCPUs (AMD EPYC), summing to 5.7 min.", "r²SCAN single point, 82 runs: from 7 s (56 atoms, 6 k-points) to 17 s (70 atoms, 2×2×2 k-mesh) on 16 vCPUs (AMD EPYC), summing to 14 min.", "r²SCAN DFPT permittivity and Born charges with their ground state (14 atoms, 48 k-points, further k-points of its own for the field's response): 9 s on 16 vCPUs (AMD EPYC).", "phono3py and FourPhonon, phonon Boltzmann transport with three-phonon scattering and randomly sampled four-phonon processes, after a fit of force constants to given forces (14 atoms, 630 three-phonon q-points): 9.1 min on 16 vCPUs (AMD EPYC).", "Together these used 6.6 vCPU-hours."]}}